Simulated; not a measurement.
{"property": "formation energy and charge levels of a defect in a 2D semiconductor or insulator", "host": "monolayer MoSe₂ (2H)", "formula": "MoSe2", "defect": "B on a site of Mo", "symbol": "B_Mo", "series": ["Atoms on a site of Mo, in monolayer MoSe₂, with what is put in changing", "Monolayers with B on the site of a cation, with the host changing"], "method": "Plane-wave PAW DFT in our DFT code, on a free-standing monolayer that repeats only in its plane, with no symmetry and no vibrations. r²SCAN+rVV10 made 96 rough relaxations in a cell of 48 sites at one k-point, from different sites, remade bonds, random moves and net spins, and from the lowest neutral shapes among 120 relaxations in a learned potential. The search had no starts from the learned potential PET-MAD. In 3,051 other cases its starts gave a neutral form over 0.1 eV (4% of a typical gap) below the other first starts' in 1.0%, and such a form of another defect in 2.4%. That test covered only neutral states. r²SCAN+rVV10 relaxed the lowest few at each charge in the main cell of 108 sites at Γ, and HSE06, which has no dispersion here, relaxed the lowest few of those, and each charge's shape at the next. r²SCAN+rVV10 also tried HSE06's lowest. rev-vdW-DF2 relaxed only r²SCAN+rVV10's lowest, or failing that HSE06's. Each of these three functionals has its own lattice, which is held. Forces were brought under 0.025 eV/Å. The charges from −2 to +2 were tried. The screened hybrid is a single point on HSE06's structure. It is r²SCAN with a share of exact exchange that follows the sheet's calculated screening, from 6% at short range to 100% at long range. Spin–orbit coupling is only in the values that name it, which are single points with any moment along the normal. Each listed charge's lowest state in the main cell was tested by our DFT code's search for lower electronic states. A charged cell is corrected to a lone defect by our own form of the dielectric-slab correction (after Komsa and others, Phys. Rev. X 4, 031044), with r²SCAN+rVV10's static polarisabilities and the far atoms' potentials.", "lab_check_and_known_error": "This kind missed its lab check for levels, sites and ionisation energies, and passed it for the type of doping. The levels were measured by tunnelling in Mo and W dichalcogenides on substrates, while these sheets are free, and are themselves uncertain by 0.1 to 0.35 eV. With spin–orbit shifts added, HSE06's one-electron levels missed 21 measured depths by 0.30 eV on average (14% of the gap, against a mark of 10%), mostly by being shallower, and ordered 87% of clearly different pairs rightly. Its charge transition levels missed 12 by 0.29 eV (15%), the screened hybrid's by 0.27 (14%), and both ordered only 55% rightly. HSE06 had the measured type of doping in 24 of 26 cases, and the site, shape or spin in 10 of 14, some of them measured on thicker crystals, and two hosts' ionisation energies missed by 3% on average. Before doubtful measurements were set aside those were 25 of 29, 10 of 15 and, for three hosts, 6%. No formation energy was checked against a measurement. In r²SCAN+rVV10, and mostly in Mo and W dichalcogenides, a cell about twice as large moved formation energies and levels by 0.02 eV on average (under 1% of the mean energy or gap), though a shallow carrier's can move by 0.2. In that functional VASP repeated 49 formation energies to 0.02 eV on average (0.7% of their mean size), and 99 levels to under 0.01 eV (0.3% of the gap). In 59 cases from across this kind, a search with three times the starts found an HSE06 state that was over 0.1 eV lower (4% of a typical gap) at 10 of 195 charges, by up to 0.85 eV, though at none in a Mo or W dichalcogenide.", "definitions": "A defect counts as named while its guests stay near their sites and no other atom leaves its own by most of a bond. Other defects of the same atoms, such as swaps, weren't searched in full. Charge transition levels are thermodynamic, between the lowest shapes and spins found at each charge, and include the weakly screened energy of charging a sheet in vacuum. Of the band gaps, only the screened hybrid's and G₀W₀'s have that energy too, so a level just beyond another method's edge (a negative depth) can be inside a free sheet's gap. The screened hybrid's depths can be a few tenths of an eV too large, as its gap is mostly wider than G₀W₀'s and lacks spin–orbit coupling. A substrate or a dielectric would narrow the gap, and make donors and acceptors shallower. A carrier spreads over the cell if its mean weight on the outer half of the atoms is over 60% of that on all. A charge that is only such a carrier isn't counted, and a method that doesn't hold a charge has no value for its levels. A defect that is positive at mid-gap acts as a donor, and one that is negative as an acceptor, while a neutral one may still be a deep trap. There two charges are given where a level lies within 0.1 eV, and a neutral defect's spread carrier counts as given up. The screening length is 2π times the in-plane polarisability. One-electron levels are Kohn–Sham eigenvalues above that method's valence band, aligned by the far atoms with no charge correction. They're among the ten bands on either side of the last filled one, less those that spread over the cell. Without spin or spin–orbit coupling each holds two electrons. HSE06's solid reservoirs have r²SCAN+rVV10's cells, which are scaled to its own minimum unless they hold layers, chains or molecules. In a limit that is rich in one of the host's elements, the monolayer sets the other's, and no further compound is considered. A method in which the monolayer is unstable against its elements has no such limits. Heights count from the bent sheet, and nearest atoms are in Å from the defect's middle, with z along the normal. Moments are Hirshfeld's. A small v is a vacancy.", "notes": ["B_Mo(+1) has another spin within 0.05 eV in HSE06, so its spin is undecided.", "B_Mo(+1) has opposed moments in HSE06, which favours them, so it may be a broken-symmetry stand-in for the true spin state. Its largest moment is 0.6 μB there, and 0.5 in r²SCAN+rVV10.", "B_Mo(0) has opposed moments in HSE06, which favours them, so it may be a broken-symmetry stand-in for the true spin state. Its largest moment is 0.6 μB there, and 0.5 in r²SCAN+rVV10.", "B_Mo(-1) has opposed moments in HSE06, which favours them, so it may be a broken-symmetry stand-in for the true spin state. Its largest moment is 0.5 μB there, and 0.0 in r²SCAN+rVV10.", "B_Mo(-2) has opposed moments in HSE06, which favours them, so it may be a broken-symmetry stand-in for the true spin state. Its largest moment is 0.5 μB there, and 0.3 in r²SCAN+rVV10.", "In r²SCAN+rVV10 the level to the charge +2 lies well inside the valence band, and isn't listed."], "host_values": {"lattice_constants_Å": {"HSE06": [3.281], "r²SCAN+rVV10": [3.304], "rev-vdW-DF2": [3.304]}, "bonds_in_HSE06_Å": {"Mo–Se": [2.51]}, "band_gap_eV": {"HSE06": 1.98, "screened hybrid": 2.44, "r²SCAN+rVV10": 1.57, "rev-vdW-DF2": 1.49, "r²SCAN+rVV10 with spin–orbit coupling": 1.46, "G₀W₀ from r²SCAN, on HSE06's structure": 2.18}, "valence_band_from_the_vacuum_eV": {"HSE06": -5.72, "screened hybrid": -5.99, "r²SCAN+rVV10": -5.58, "rev-vdW-DF2": -5.53, "r²SCAN+rVV10 with spin–orbit coupling": -5.48}, "static_screening_length_in_r²SCAN+rVV10_Å": 49.5, "carriers_trapped_by_the_perfect_sheet": {"about": "In the same cells and methods, the sheet with no defect was searched for a pair of holes or of electrons that traps itself, from joined atoms and broken bonds, and in HSE06 for a single carrier, from a few distortions. A positive depth means that they are lower trapped than in the band, and a negative one that the state is metastable. No barrier to trapping was calculated, and none of this was checked against a measurement.", "states": [{"carriers": "an electron", "structure_in_HSE06": "No bond is made or broken. The largest moment is 0.53 μB, on Mo.", "transition": "(0/-1)", "below_the_conduction_band_eV": {"HSE06": -0.29, "screened hybrid": -0.07}}]}, "formation_energy_eV_per_formula_unit": {"HSE06": -2.31, "r²SCAN+rVV10": -2.05, "rev-vdW-DF2": -1.85}}, "formation_energy_when_neutral_eV": {"from α-B and bcc Mo": {"HSE06": 5.23, "r²SCAN+rVV10": 4.93, "rev-vdW-DF2": 4.76}, "on the two limits": "They are lower bounds, since a guest's own compounds with the host's elements may form first, which can raise them by several eV.", "Mo-rich, with B from α-B": {"HSE06": 5.23, "r²SCAN+rVV10": 4.93, "rev-vdW-DF2": 4.76}, "Se-rich, with B from α-B": {"HSE06": 2.92, "r²SCAN+rVV10": 2.88, "rev-vdW-DF2": 2.91}}, "charge_with_the_Fermi_level_at_mid_gap": {"HSE06": "0 or -1", "screened hybrid": "0 or -1", "r²SCAN+rVV10": "0 or -1", "rev-vdW-DF2": "0 or -1"}, "charges_stable_within_the_gap": {"HSE06": [1, 0, -1], "screened hybrid": [1, 0, -1, -2]}, "charge_transition_levels": [{"transition": "(+1/0)", "from_the_vacuum_eV": {"HSE06": -5.52, "screened hybrid": -5.52, "r²SCAN+rVV10": -5.56, "rev-vdW-DF2": -5.58, "r²SCAN+rVV10 with spin–orbit coupling": -5.55}, "above_the_valence_band_eV": {"HSE06": 0.2, "screened hybrid": 0.46, "r²SCAN+rVV10": 0.02, "rev-vdW-DF2": -0.05, "r²SCAN+rVV10 with spin–orbit coupling": -0.07}, "below_the_conduction_band_eV": {"HSE06": 1.78, "screened hybrid": 1.97, "r²SCAN+rVV10": 1.55, "rev-vdW-DF2": 1.54, "r²SCAN+rVV10 with spin–orbit coupling": 1.53}}, {"transition": "(0/-1)", "from_the_vacuum_eV": {"HSE06": -4.73, "screened hybrid": -4.7, "r²SCAN+rVV10": -4.7, "rev-vdW-DF2": -4.76, "r²SCAN+rVV10 with spin–orbit coupling": -4.69}, "above_the_valence_band_eV": {"HSE06": 0.99, "screened hybrid": 1.29, "r²SCAN+rVV10": 0.88, "rev-vdW-DF2": 0.78, "r²SCAN+rVV10 with spin–orbit coupling": 0.79}, "below_the_conduction_band_eV": {"HSE06": 0.99, "screened hybrid": 1.15, "r²SCAN+rVV10": 0.69, "rev-vdW-DF2": 0.72, "r²SCAN+rVV10 with spin–orbit coupling": 0.67}}, {"transition": "(-1/-2)", "from_the_vacuum_eV": {"HSE06": -3.73, "screened hybrid": -3.75, "r²SCAN+rVV10": -3.78, "rev-vdW-DF2": -3.75, "r²SCAN+rVV10 with spin–orbit coupling": -3.78}, "above_the_valence_band_eV": {"HSE06": 1.99, "screened hybrid": 2.24, "r²SCAN+rVV10": 1.8, "rev-vdW-DF2": 1.78, "r²SCAN+rVV10 with spin–orbit coupling": 1.7}, "below_the_conduction_band_eV": {"HSE06": -0.02, "screened hybrid": 0.2, "r²SCAN+rVV10": -0.23, "rev-vdW-DF2": -0.29, "r²SCAN+rVV10 with spin–orbit coupling": -0.24}}], "agreement_of_the_methods": "HSE06, r²SCAN+rVV10 and rev-vdW-DF2 agree on the sign of the formation energy from the elements, and span 0.47 eV, or 9% of the largest. HSE06, screened hybrid, r²SCAN+rVV10 and rev-vdW-DF2 agree on its charge at mid-gap, though a level lies close to there. From the vacuum, the 4 functionals' (+1/0) levels span 0.06 eV, or 3% of HSE06's gap. From the vacuum, the 4 functionals' (0/-1) levels span 0.06 eV, or 3% of HSE06's gap. From the vacuum, the 4 functionals' (-1/-2) levels span 0.05 eV, or 3% of HSE06's gap.", "states": [{"charge": 1, "method": "HSE06", "net_spin_μB": 0, "structure": "One Se lies 0.73 Å inwards and 0.70 Å sideways from a site of Se, with 1 B at 2.06 Å and 2 Mo at 2.59 Å. One B lies 0.95 Å along the normal and 0.26 Å sideways from a site of Mo, with 4 Se at 2.04 and 2.07 (×3) Å. From it, that site's other neighbours are 2 Se at 3.46 Å. Those two sites are 2.51 Å apart.", "largest_moments_μB": ["Mo 0.59", "Mo -0.59", "Mo -0.34", "Mo 0.34", "Se -0.12", "Se 0.12", "Mo -0.11"], "Bader_charges_e": ["Se -0.51", "B +0.80"], "one_electron_levels_in_the_gap_eV": {"HSE06": ["0.82: up, empty, 63% on Mo, 36% on Se", "1.02: up, empty, 62% on Mo, 36% on Se", "1.77: up, empty, 69% on Mo, 30% on Se", "0.82: down, empty, 62% on Mo, 36% on Se", "1.02: down, empty, 62% on Mo, 36% on Se", "1.77: down, empty, 69% on Mo, 30% on Se"], "r²SCAN+rVV10 with spin–orbit coupling": ["0.36 (×2): empty", "0.52 (×2): empty", "1.29 (×2): empty"]}, "charge_correction_eV": 0.7, "nearest_atoms": ["Se 0.40 -0.23 0.87", "B -0.40 0.23 -0.97", "Se 1.12 -0.64 -2.00", "Se -0.59 2.21 -1.55", "Se -2.21 -0.60 -1.55", "Mo 1.01 -2.52 -0.19", "Mo 2.69 0.38 -0.19", "Se -0.58 2.41 1.71", "Se -2.38 -0.71 1.71", "Se 2.60 -3.36 1.55", "Se 4.21 -0.57 1.55", "Se 2.66 2.22 1.58", "Se -0.59 -3.41 1.58", "Mo -2.23 3.27 0.13", "Mo -3.95 0.29 0.13", "Mo 1.07 3.30 0.02", "Mo -2.33 -2.58 0.02", "Se 2.66 2.34 -1.72", "Se -0.70 -3.47 -1.72"], "next_states_found": [{"higher_by_eV": {"HSE06": 0.02}, "net_spin_μB": 2, "structure": "One B lies 0.95 Å along the normal and 0.27 Å sideways from a site of Mo, with 4 Se at 2.04 and 2.07 (×3) Å. From it, that site's other neighbours are 2 Se at 3.47 Å. The sheet bends by 0.1 Å across the cell."}, {"higher_by_eV": {"HSE06": 0.26}, "net_spin_μB": 4, "structure": "One B lies 0.86 Å along the normal and 0.32 Å sideways from a site of Mo, with 4 Se at 2.03, 2.07 (×2) and 2.09 Å. From it, that site's other neighbours are 2 Se at 3.44 Å. The sheet bends by 0.2 Å across the cell."}]}, {"charge": 0, "method": "HSE06", "net_spin_μB": 1, "structure": "One Se lies 0.79 Å inwards and 0.73 Å sideways from a site of Se, with 1 B at 2.04 Å and 2 Mo at 2.58 Å. One B lies 0.98 Å along the normal and 0.25 Å sideways from a site of Mo, with 4 Se at 2.04 (×2) and 2.06 (×2) Å. From it, that site's other neighbours are 2 Se at 3.46 Å. Those two sites are 2.51 Å apart.", "largest_moments_μB": ["Mo 0.60", "Mo 0.58", "Mo -0.32", "Mo -0.26", "Se 0.13", "Mo 0.08", "Se 0.07"], "Bader_charges_e": ["Se -0.50", "B +0.83"], "one_electron_levels_in_the_gap_eV": {"HSE06": ["0.11: up, filled, 64% on Mo, 36% on Se", "1.10: up, empty, 64% on Mo, 35% on Se", "1.90: up, empty, 76% on Mo, 23% on Se", "0.06: down, filled, 66% on Se, 34% on Mo", "0.28: down, filled, 67% on Mo, 31% on Se", "1.03: down, empty, 66% on Mo, 33% on Se", "1.13: down, empty, 50% on Se, 49% on Mo"], "r²SCAN+rVV10 with spin–orbit coupling": ["0.10: filled", "0.17: filled", "0.58: empty", "0.62: empty", "0.67: empty"]}, "nearest_atoms": ["Se 0.40 -0.23 0.82", "B -0.40 0.23 -1.00", "Se 1.14 -0.66 -2.00", "Se -2.19 -0.61 -1.57", "Se -0.57 2.21 -1.57", "Mo 1.03 -2.53 -0.18", "Mo 2.70 0.37 -0.18", "Se -2.34 -0.72 1.69", "Se -0.55 2.39 1.70", "Se 2.62 -3.38 1.55", "Se 4.23 -0.59 1.56", "Se 2.67 2.21 1.59", "Se -0.57 -3.42 1.59", "Mo -3.92 0.31 0.11", "Mo -2.23 3.24 0.11", "Mo 1.07 3.29 0.02", "Mo -2.31 -2.58 0.02", "Se 2.66 2.33 -1.70", "Se -0.68 -3.47 -1.71"], "next_states_found": [{"higher_by_eV": {"HSE06": 0.06}, "net_spin_μB": 3, "structure": "One B lies 0.91 Å along the normal and 0.31 Å sideways from a site of Mo, with 4 Se at 2.03 and 2.07 (×3) Å. From it, that site's other neighbours are 2 Se at 3.46 Å."}]}, {"charge": -1, "method": "HSE06", "net_spin_μB": 0, "structure": "One Se lies 0.76 Å inwards and 0.71 Å sideways from a site of Se, with 1 B at 2.04 Å and 2 Mo at 2.58 Å. One B lies 0.96 Å along the normal and 0.24 Å sideways from a site of Mo, with 4 Se at 2.04 (×2) and 2.06 (×2) Å. From it, that site's other neighbours are 2 Se at 3.43 Å. Those two sites are 2.51 Å apart.", "largest_moments_μB": ["Mo -0.54", "Mo 0.54", "Mo 0.34", "Mo -0.34", "Mo 0.32", "Mo -0.32", "Se -0.26"], "Bader_charges_e": ["Se -0.51", "B +0.85"], "one_electron_levels_in_the_gap_eV": {"HSE06": ["0.18: up, filled, 66% on Mo, 32% on Se", "0.35: up, filled, 69% on Mo, 30% on Se", "1.28: up, empty, 50% on Mo, 49% on Se", "0.18: down, filled, 66% on Mo, 32% on Se", "0.35: down, filled, 69% on Mo, 30% on Se", "1.28: down, empty, 50% on Mo, 49% on Se"], "r²SCAN+rVV10 with spin–orbit coupling": ["0.19 (×2): filled", "0.39 (×2): filled", "0.81 (×2): empty"]}, "charge_correction_eV": 0.73, "nearest_atoms": ["Se 0.41 -0.23 0.84", "B -0.41 0.23 -0.98", "Se 1.12 -0.65 -2.00", "Se -0.57 2.20 -1.55", "Se -2.19 -0.61 -1.56", "Mo 1.01 -2.53 -0.18", "Mo 2.69 0.39 -0.18", "Se -0.55 2.38 1.68", "Se -2.34 -0.72 1.68", "Se 2.62 -3.37 1.54", "Se 4.23 -0.58 1.54", "Se 2.67 2.20 1.59", "Se -0.57 -3.42 1.59", "Mo -2.22 3.25 0.11", "Mo -3.93 0.30 0.11", "Mo 1.09 3.30 0.01", "Mo -2.31 -2.59 0.01", "Se 2.67 2.34 -1.72", "Se -0.69 -3.48 -1.72"], "next_states_found": [{"higher_by_eV": {"HSE06": 0.08}, "net_spin_μB": 2, "structure": "One B lies 0.93 Å along the normal and 0.30 Å sideways from a site of Mo, with 4 Se at 2.04 and 2.06 (×3) Å. From it, that site's other neighbours are 2 Se at 3.43 Å."}]}, {"charge": -2, "method": "HSE06", "net_spin_μB": 1, "structure": "One B lies 0.91 Å along the normal and 0.25 Å sideways from a site of Mo, with 4 Se at 2.05 Å. From it, that site's other neighbours are 2 Se at 3.42 Å.", "largest_moments_μB": ["Mo 0.48", "Mo 0.48", "Mo -0.38", "Mo -0.38", "Mo 0.27", "Mo 0.27", "Se 0.12"], "Bader_charges_e": ["B +0.86"], "one_electron_levels_in_the_gap_eV": {"HSE06": ["0.11: up, filled, 64% on Se, 35% on Mo", "0.34: up, filled, 67% on Mo, 30% on Se", "0.45: up, filled, 60% on Mo, 39% on Se", "0.71: up, filled, 50% on Mo, 49% on Se", "0.04: down, filled, 57% on Mo, 42% on Se", "0.30: down, filled, 62% on Se, 36% on Mo", "0.39: down, filled, 66% on Mo, 32% on Se", "0.73: down, filled, 55% on Mo, 44% on Se", "1.54: down, empty, 54% on Mo, 45% on Se"], "r²SCAN+rVV10 with spin–orbit coupling": ["0.10: filled", "0.23: filled", "0.34: filled", "0.37: filled", "0.52: filled", "0.63: filled", "0.68: filled", "1.08: empty"]}, "charge_correction_eV": 2.92, "nearest_atoms": ["B 0.00 0.00 -0.92", "Se 0.83 -0.48 0.89", "Se 1.50 -0.87 -1.98", "Se -0.17 1.96 -1.51", "Se -1.78 -0.83 -1.52", "Se -0.16 2.17 1.72", "Se -1.95 -0.95 1.72", "Mo 1.41 -2.76 -0.18", "Mo 3.09 0.16 -0.18", "Mo -1.83 3.02 0.12", "Mo -3.53 0.07 0.12", "Mo 1.50 3.07 0.02", "Mo -1.91 -2.83 0.02", "Se 3.07 2.10 -1.71", "Se -0.29 -3.71 -1.71"]}], "lowest_neutral_shapes_of_the_search": [{"method": "r²SCAN+rVV10, roughly, in the small cell", "above_the_lowest_eV": 0.0, "net_spin_μB": 1, "structure": "One Se lies 0.80 Å inwards and 0.77 Å sideways from a site of Se, with 1 B at 2.04 Å and 2 Mo at 2.60 Å. One B lies 1.00 Å along the normal and 0.24 Å sideways from a site of Mo, with 4 Se at 2.04 (×2) and 2.06 (×2) Å. From it, that site's other neighbours are 2 Se at 3.48 Å. Those two sites are 2.53 Å apart."}, {"method": "r²SCAN+rVV10, roughly, in the small cell", "above_the_lowest_eV": 0.35, "net_spin_μB": 1, "structure": "One B lies 0.51 Å along the normal and 1.10 Å sideways from a site of Mo, with 3 Se at 2.00 Å and 2 Mo at 2.35 and 2.72 Å. From it, that site's other neighbours are 3 Se at 3.07, 3.27 and 3.88 Å."}, {"method": "r²SCAN+rVV10, roughly, in the small cell", "above_the_lowest_eV": 0.47, "net_spin_μB": 1, "structure": "One B lies 1.49 Å along the normal from a site of Mo, with 3 Se at 1.96 Å. From it, that site's other neighbours are 3 Se at 3.50 (×2) and 3.68 Å."}], "run_times": ["r²SCAN+rVV10 single point in our DFT code (48 atoms): 16 s on 4 vCPUs (AMD EPYC).", "r²SCAN+rVV10 rough relaxations of the search, up to eight in turn, in our DFT code, 20 runs (48 atoms): 84 to 1,853 s each on 4 vCPUs (AMD EPYC 9755).", "relaxations with a learned potential, and not DFT (48 atoms): 3 s on one shared H100.", "r²SCAN+rVV10 single point in our DFT code, 6 runs (108 atoms): 37 to 327 s each on 16 vCPUs (AMD EPYC, AMD EPYC 9755, Intel Xeon 6975P-C, Intel Xeon Platinum 8259CL).", "r²SCAN+rVV10 relaxation in our DFT code, 16 runs (108 atoms): 127 to 557 s each on 16 vCPUs (AMD EPYC 9755, Intel Xeon 6975P-C).", "HSE06 single point in our DFT code (108 atoms): 18 s on one H200.", "HSE06 relaxation in our DFT code, 11 runs (108 atoms): 16 to 31 s each on one H100.", "HSE06 search for a lower electronic state in our DFT code, 4 runs (108 atoms): 51 to 85 s each on one H100.", "r²SCAN+rVV10 search for a lower electronic state in our DFT code, 5 runs (108 atoms): 561 to 2,234 s each on 16 vCPUs (AMD EPYC 9755, Intel Xeon 6975P-C).", "screened hybrid single point in our DFT code (108 atoms): 23 s on one H200.", "screened hybrid single point with a search for a lower electronic state in our DFT code, 4 runs (108 atoms): 128 to 145 s each on one H100.", "rev-vdW-DF2 single point in our DFT code (108 atoms): 30 s on 16 vCPUs (AMD EPYC).", "rev-vdW-DF2 relaxation with a search for a lower electronic state in our DFT code, 4 runs (108 atoms): 117 to 720 s each on 16 vCPUs (AMD EPYC 9755, Intel Xeon Platinum 8488C).", "r²SCAN+rVV10 spin–orbit single point in our DFT code (108 atoms): 14 s on one H200.", "r²SCAN+rVV10 spin–orbit single point with a search for a lower electronic state in our DFT code, 4 runs (108 atoms): 27 to 58 s each on one H100."]}